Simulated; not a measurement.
{"formula": "SrCoF6", "space_group": "R-3", "property": "electric field gradients and quadrupole couplings", "method": {"name": "r²SCAN+U (U = 2.3 eV on Co)", "program": "dft", "known_error": "In our tests on 74 crystals, none a known magnet or with a U, 83 quadrupole couplings lay typically 10% from the measured ones, but small ones can be far off, and in four salts with nearly degenerate d orbitals Fe's Mössbauer splittings were mostly 1.6 to 3 times too large."}, "notes": ["The gradients are for atoms at rest. Vzz is the tensor's principal value of largest size. A coupling is the size of eQVzz/h, for the isotope's tabulated quadrupole moment Q (Stone, IAEA, INDC(NDS)-0833, 2021).", "The gradients are those of the magnetic state, whose order, uneven filling of the orbitals or slight distortion can give a site a gradient or an asymmetry that the structure's symmetry forbids. Where it makes a site's atoms differ, the largest is given. An NQR line leaves out the hyperfine field of that order, which would split it.", "The remaining notes are on the crystal's structure and ground state.", "In our tests on five chlorides and bromides, the gap in r²SCAN with a U was up to 1.5 eV too narrow. We have tested no fluoride, whose gap may be several eV too narrow.", "r²SCAN+U can choose the wrong magnetic order, or give one to a crystal that really has none."], "caution": "The crystal's structure or ground state is in some doubt; see the notes after the results.", "structure": {"cell": {"a": 5.166, "c": 14.229}, "sites": [["Sr", "3a", 0, 0, 0], ["Co", "3b", 0, 0, 0.5], ["F", "18f", -0.0524, 0.2522, 0.5722]], "relaxed_in": "r²SCAN+U (U = 2.3 eV on Co)", "starting_structure": "a guess, made by putting other elements into a structure that a learned potential had relaxed, and scaling its cell"}, "values": {"sites": {"Sr": {"Vzz_1e21_V_per_m2": 1.48, "asymmetry": 0.0, "isotope": "87Sr", "quadrupole_coupling_size_MHz": 10.9, "highest_NQR_line_MHz": 1.82}, "Co": {"Vzz_1e21_V_per_m2": 14.6, "asymmetry": 0.0, "Vzz_axis": "along c", "isotope": "59Co", "quadrupole_coupling_size_MHz": 149, "highest_NQR_line_MHz": 31.9}, "F": {"Vzz_1e21_V_per_m2": 18.0, "asymmetry": 0.05}}}, "ground_state": {"method": "r²SCAN+U", "program": "dft", "energy_above_hull_meV_per_atom": 38, "magnetic_order": "ferromagnetic", "kind_of_order_is_decided_in_this_method": false}, "notes_on_the_results": {"notes": ["By Löwdin's projections, Co's d orbitals hold 6.81 electrons, and dxy + dx²−y² − (dxz + dyz)/2 − dz² is +0.46, with z along the axis of Vzz. These counts move charge from anions to cations, so they compare only between sites with like neighbours, and to about 0.03 electron. A positive imbalance makes Vzz more positive, but uneven p orbitals, which aren't counted, often outweigh it.", "The remaining notes are on the crystal's structure and ground state.", "The crystal's relaxation moved far from the starting structure.", "The crystal lies 38 meV per atom above another structure of this formula, one built by analogy with a form of SrNiF₆, in space group R-3m.", "The magnetic order is undecided, since the lowest states are too close to rank with confidence.", "The gap depends on the order: in r²SCAN+U and on the same k-points, another state, with opposed spins and no net moment, has a gap that is 0.15 eV wider.", "The electrons with a U may settle in several states, and this is the lowest that a search found in this cell."]}, "run_times": {"this_property": ["r²SCAN+U single point with electric field gradients (8 atoms, 8×8×8 k-mesh, spin-polarised): 22 s on 16 vCPUs (Intel Xeon).", "r²SCAN+U single point (8 atoms, 8×8×8 k-mesh, spin-polarised): 21 s on 16 vCPUs (Intel Xeon).", "Together these used 11 vCPU-minutes."]}}